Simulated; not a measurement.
{"formula": "LaPtO3", "space_group": "Pbcm", "property": "band gap and magnetic moments under pressure", "method": {"name": "r²SCAN, from cells of slightly less and more volume with the shape and atoms relaxed, at 0 K", "program": "dft", "known_error": "In our tests of r²SCAN on nine mostly stiff crystals without moments, the gap's dE/d ln V was on average 1.0 eV from the measured one and its dE/dP 7 meV per GPa, though a soft crystal's error per GPa can be many times that, and those tests say nothing of a magnet's slopes."}, "notes": ["The remaining notes are on the crystal's structure and ground state.", "With spin–orbit coupling a gap in r²SCAN is usually too narrow, so it needn't be nearer the real one than the gap without.", "r²SCAN can choose the wrong magnetic order, or give one to a crystal that really has none."], "caution": "Some of these results are doubtful; see the notes after them.", "structure": {"cell": {"a": 4.054, "b": 13.08, "c": 5.649}, "sites": [["La", "4d", 0.2364, 0.0814, 0.25], ["Pt", "4d", 0.4324, 0.8314, 0.25], ["O", "4c", 0.3603, 0.25, 0], ["O", "8e", 0.2441, 0.5791, 0.5085]], "relaxed_in": "r²SCAN", "starting_structure": "a calculated one from the Alexandria database"}, "values": {"gap_slope_with_pressure_meV_per_GPa": -5.0, "gap_slope_with_log_volume_eV": 0.56, "least_direct_gap_slope_with_log_volume_eV": 0.49, "log_moment_slope_with_log_volume": 0.23, "hydrostatic_bulk_modulus_GPa": 112}, "ground_state": {"method": "r²SCAN", "program": "dft", "energy_above_hull_meV_per_atom": 54, "band_gap_eV": 0.17, "band_gap_with_spin_orbit_eV": 0.0, "magnetic_order": "antiferromagnetic"}, "notes_on_the_results": {"notes": ["With 1% less and more volume (steps of 0.01 in ln V), and the shape and atoms relaxed, in the same magnetic order, the pressure changes by +1.14 and −1.09 GPa, which is a bulk modulus of 112 GPa. Each 1% of volume changes a by 0.47%, b by 0.43% and c by 0.10%.", "The r²SCAN gap changes by −6 meV when squeezed and by +5 meV when stretched, so dE/d ln V is 0.56 eV and dE/dP is −5.0 meV per GPa.", "The least direct gap changes by −5 meV when squeezed and by +5 meV when stretched, so its dE/d ln V is 0.49 eV and its dE/dP is −4.4 meV per GPa.", "The integral of the spin density's size, which is 0.20 μB per atom, changes by −0.23% when squeezed and by +0.23% when stretched, so d ln m/d ln V is 0.23.", "A slope of under 1 eV in the volume is within the method's error, so even its sign is unsure.", "Spin–orbit coupling closes the gap in r²SCAN, so these values, which leave it out, may be far off.", "The remaining notes are on the crystal's structure and ground state.", "Without a U, the gap in r²SCAN of a compound with moments on an open d shell can be several times too narrow.", "The moments vanish in a run with spin–orbit coupling, so the magnetic order that is given may exist only without it."]}, "run_times": {"this_property": ["r²SCAN relaxation in a fixed cell, 6 runs (20 atoms, 140 k-points, spin-polarised): from 23 s (1 step) to 68 s (5 steps) on 16 vCPUs (AMD EPYC), summing to 4.2 min.", "r²SCAN single point with band energies, 3 runs (20 atoms, 140 k-points, spin-polarised): from 48 s (bands at 113 k-points) to 48 s (bands at 101 k-points) on 16 vCPUs (AMD EPYC), summing to 2.4 min.", "Together these used 1.8 vCPU-hours."]}}